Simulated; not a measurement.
{"formula": "LiAg2YBr6", "space_group": "R-3", "property": "relaxed structure and formation energy", "method": {"name": "r²SCAN+rVV10", "program": "dft"}, "notes": ["The hull is built from a list of measured and predicted phases of these elements, in the same method. Most of those were relaxed by a learned potential and then loosely by DFT, which in a few left the potential's cell as it was.", "In our tests the cohesive energies of 22 transition metals missed by 0.4 eV per atom on average, and a compound carries its elements' errors in proportion.", "The formation energy is relative to bcc Li, fcc Ag, hcp Y (ferromagnetic in r²SCAN+rVV10, unlike the real metal; the moments lower that metal by about 40 meV per Y atom) and solid Br₂.", "Our list of phases has no other structure of this formula, so none was compared.", "r²SCAN+rVV10 puts Cu's and Ag's filled d levels too high, so such a compound's gap is typically 1 to 2 eV too narrow, and can close."], "values": {"formation_energy_eV_per_atom": -1.355, "energy_above_hull_meV_per_atom": 18, "cohesive_energy_eV_per_atom": 3.47, "band_gap_eV": 3.4, "gap_is_direct": false, "least_direct_gap_eV": 3.47, "density_g_per_cm3": 4.89, "volume_Å3_per_atom": 26.86, "magnetic_order": "none", "dimensions_of_bonding": 3, "is_polar": false, "nearest_neighbours_Å": {"Li–Br": 2.73, "Ag–Br": 2.79, "Y–Br": 2.8}, "neighbours": {"Li": "6 Br at 2.73 Å [LiBr₆ octahedron]", "Ag": "6 Br (3 at 2.79 and 3 at 2.98 Å) [AgBr₆ octahedron, angles 82 to 99°]", "Y": "6 Br at 2.80 Å [YBr₆ octahedron]", "Br": "1 Li at 2.73 Å, 2 Ag at 2.79 and 2.98 Å and 1 Y at 2.80 Å"}, "shortest_distances_of_other_pairs_Å": {"Li–Ag": 3.49}, "lowest_mixture_of_other_formulas": [{"formula": "AgBr", "space_group": "Fm-3m", "share_of_atoms": 0.4, "formation_energy_eV_per_atom": -0.436, "structure_is_from": "the Materials Project"}, {"formula": "YBr3", "space_group": "C2/m", "share_of_atoms": 0.4, "formation_energy_eV_per_atom": -2.13, "structure_is_from": "the Materials Project"}, {"formula": "LiBr", "space_group": "Fm-3m", "share_of_atoms": 0.2, "formation_energy_eV_per_atom": -1.736, "structure_is_from": "the Materials Project"}], "energy_above_that_mixture_meV_per_atom": 18}, "structure": {"cell": {"a": 6.979, "c": 19.109}, "sites": [["Li", "3a", 0, 0, 0], ["Ag", "6c", 0, 0, 0.1828], ["Y", "3b", 0, 0, 0.5], ["Br", "18f", 0.002, 0.3532, 0.7478]], "relaxed_in": "r²SCAN+rVV10", "before_relaxation": {"source": "a calculated one from the Alexandria database", "space_group": "R3", "cell": {"a": 7.174, "c": 19.543}, "sites": [["Li", "3a", 0, 0, 0], ["Ag", "3a", 0, 0, 0.2065], ["Ag", "3a", 0, 0, 0.7739], ["Y", "3a", 0, 0, 0.5149], ["Br", "9b", 0.0001, 0.6426, 0.2621], ["Br", "9b", 0.0052, 0.372, 0.762]]}}, "notes_on_the_results": {"notes": ["DFT reaches this structure both by itself and after a learned potential has taken the relaxation's first steps. No distortion of lower symmetry was looked for, except any that an order of spins or orbitals brings, so the crystal may be unstable against one.", "The crystal's relaxation began in space group R3 with 10 atoms in the primitive cell, and ended within 0.03 Å of the higher symmetry of space group R-3.", "Through its 6 Br, Li shares faces with 2 Ag, and corners with 6 Ag and 6 Y. Through its 6 Br, Ag shares a face with 1 Li, edges with 3 Ag and 3 Y, and corners with 3 Li. Through its 6 Br, Y shares edges with 6 Ag, and corners with 6 Li.", "No moments survive from a start with parallel spins.", "The band gap is indirect, from a point near k = (0.15, −0.04, 0.52) to Γ. At their nearest, the two edges' k-points lie 0.22 Å⁻¹ apart. The least direct gap lies at Γ. Here k is in the reciprocal axes of the conventional cell."], "on_the_method": {"known_error": "On compounds with a large volume per atom in our tests, it missed measured formation enthalpies by 0.06 eV per atom and volumes by 1.7% on average. Its competing phases and elements may have used any of our builds. Put on one zero, their energies agreed within 0.13 meV per atom in nine of ten, but about one magnetic run in fifty ended in another state."}}, "run_times": {"relaxation_and_ground_state": ["The learned potential PET-MAD, first guess at the structure, which DFT may not use (10 atoms): 7 s on 4 vCPUs (AMD EPYC).", "r²SCAN+rVV10 single point, 2 runs (10 atoms, 50 k-points, spin-polarised): 18 to 19 s each on 4 vCPUs (Intel Xeon).", "r²SCAN+rVV10 relaxation, 3 runs (10 atoms): from 11 s (50 k-points, 5 steps) to 14 s (162 k-points, 2 steps) on 16 vCPUs (Intel Xeon), summing to 36 s.", "r²SCAN+rVV10 relaxation (10 atoms, 25 k-points, 7 steps): 19 s on 4 vCPUs (Intel Xeon).", "r²SCAN+rVV10 single point with band energies, 3 runs (10 atoms, 50 k-points): from 16 s (bands at 30 k-points) to 21 s (bands at 41 k-points) on 4 vCPUs (Intel Xeon), summing to 57 s.", "Together these used 18 vCPU-minutes."]}}